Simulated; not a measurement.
{"formula": "Y3Zn4In2", "space_group": "C2/m", "property": "orbital make-up of the electronic states", "method": {"name": "r²SCAN, with Löwdin's projections of the states", "program": "our DFT code", "known_error": "In our tests on 61 crystals, our DFT code and VASP agreed within 0.05 eV on a centre and 1 point on a share nine times in ten, but another choice of orbitals often changes a share by 10 to 60% of itself, and typically moves a centre by 0.1 eV, or by 0.3 for an early metal's d and 0.7 for a metal's p."}, "notes": ["Our DFT code projects the states on free atoms' orbitals, made orthogonal by Löwdin's method, and our own script averages over energy, so counts and shares are approximate.", "A shell's centre is the mean energy of the middle 80% of its filled states, over all its element's atoms, and its marks are the means around their 10% and 90% points. Its count includes its share of the bonds, so a formally empty shell has one too.", "In our tests against measurement (in arXiv:1505.05245 and arXiv:2007.11150), r²SCAN put the d states of Zn and Cd 1.6 to 3.2 eV too high.", "Energies are from the Fermi level, and states are counted down to −17 eV. A shell may have gaps between its marks, so its centre is a mean and needn't be a level. Weight in a distant band can pull a mark far out, and the centre too.", "Densities of states are of both spins, and are converged to about 5%, except beside narrow peaks and in dips. Those at the Fermi level are averaged over about 0.1 eV, so beside a steep edge they take in its tail.", "The rest of the states lies in shells that aren't named, such as most elements' outer s, or in no orbital, as between the atoms. Most metals' empty p shells aren't projected on, so their neighbours' counts and shares take in part of that weight.", "The d shell of Y is wide enough to take in part of the neighbours' states, so its weight in the filled states and at the Fermi level can be too high.", "These states are calculated without spin–orbit coupling, which would split In 5p."], "caution": "The crystal's structure or ground state is in some doubt; see the notes after the results.", "values": {"filled_shells": {"Y 4d": {"electrons_per_atom": 2.4, "centre_eV": -1.95, "lower_mark_eV": -5.8, "upper_mark_eV": -0.2}, "Zn 3d": {"electrons_per_atom": 9.9, "centre_eV": -7.36, "lower_mark_eV": -7.7, "upper_mark_eV": -7.0}, "In 5s": {"electrons_per_atom": 1.3, "centre_eV": -6.04, "lower_mark_eV": -8.0, "upper_mark_eV": -2.9}, "In 5p": {"electrons_per_atom": 3.0, "centre_eV": -2.2, "lower_mark_eV": -5.6, "upper_mark_eV": -0.7}}, "states_at_the_fermi_level_per_eV_per_atom": 0.54, "mean_states_per_eV_per_atom_in_ranges_from_the_fermi_level": {"−1.5 to 0 eV": 0.59, "−0.3 to 0 eV": 0.54, "0 to 0.3 eV": 0.5, "0 to 1.5 eV": 0.42}, "shares_at_the_fermi_level_percent": {"Y 4d": 68, "In 5p": 12, "Zn 3d": 1, "the rest": 19}, "states_at_the_fermi_level_per_eV_per_atom_of_its_element": {"Y 4d": 1.11, "Zn 3d": 0.014, "In 5s": 0.011, "In 5p": 0.29}}, "structure": {"cell": {"a": 10.714, "b": 4.549, "c": 8.721, "beta": 113.11}, "sites": [["Y", "2a", 0, 0, 0], ["Y", "4i", 0.3375, 0, 0.325], ["Zn", "4i", 0.0684, 0, 0.4119], ["Zn", "4i", 0.2817, 0, 0.9592], ["In", "4i", 0.3822, 0, 0.7185]], "relaxed_in": "r²SCAN", "starting_structure": "a calculated one from the Alexandria database"}, "ground_state": {"method": "r²SCAN", "program": "our DFT code", "energy_above_hull_meV_per_atom": 33, "magnetic_order": "ferromagnetic", "kind_of_order_is_decided_in_this_method": false}, "notes_on_the_results": {"notes": ["Within 1.5 eV of the Fermi level the density of states, per eV and atom and averaged over about 0.1 eV, is highest (0.77) at −1.00 eV. It stays above half of that from −1.93 to +0.83 eV, which reaches beyond those 1.5 eV. Within 1.5 eV of the Fermi level it is lowest (0.30) at +1.35 eV.", "The remaining notes are on the crystal's structure and ground state.", "The magnetic order is undecided, since the lowest states are too close to rank with confidence. DFT often gives a metal weak moments that the real one lacks, so this one's may not be real."]}, "run_times": {"this_property": ["Our DFT code, r²SCAN single point with density of states (9 atoms, 9×9×9 k-mesh, 17×17×17 k-mesh for the density of states, spin-polarised): 5.1 min on 16 vCPUs (AMD EPYC)."]}}